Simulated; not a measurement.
{"material": "amorphous SiO₂/largely crystalline HfO₂ with an oxide layer of 50% Rb and 50% Tb", "family": "dipole layers between amorphous silica and largely crystalline hafnia", "design": {"dopant": "Rb", "codopant": "Tb", "share": 50}, "added_cations_1e14_per_cm2": {"Rb": 3.63, "Tb": 3.63}, "method": "Learned potentials made this structure. NEP89 quenched the two films, and PET-MAD relaxed them, and then, with every mass set to 25 u, melted the middle of the stack at 5000 K, held it at 3200 K for 4.5 ps, cooled it to 1400 K in 9 ps and then to 100 K, and relaxed it. r²SCAN in our DFT code at 500 eV (PAW, Γ point, dipole correction) then relaxed it for up to 12 steps, towards 0.12 eV/Å. Atoms tagged 0 stayed where the potentials put them, and those tagged 2 moved as one body. The undoped stacks' and crystalline oxides' values were calculated beforehand in our DFT code, with the same PAW files. A threshold shift is the vacuum step of a blank, which is the same stack with a layer of HfO₂, less this stack's. The learned potential is poor for open 4f shells, so it melted Y in place of Tb, and only the DFT relaxation tells the two apart. There Tb is trivalent, with its 4f electrons held in the core, so their levels are left out of the gap.", "check_against_measurements": "This method missed its check: for six elements, differences between mean shifts were 0.32 V off, where 0.25 was allowed and predicting no change gives 0.44. That supports a large change's direction, and not its size. The other quantities are unchecked. No measured shift was compared for Rb. No measured shift was compared for Tb.", "limits": "There is no silicon channel, gate metal or fixed charge, and the layer was put at the interface by hand. The potentials have no explicit long-range electrostatics. PET-MAD's energies favour large dipoles more than r²SCAN's do, so it probably exaggerates differences between layers. The slab's free faces can set its gap. The melt's height is fixed by an assumed volume for each oxide, which the added thickness mostly repeats.", "note": "This is one small glass. Its step scatters from glass to glass by 0.6 to 1.2 V, depending on the layer, so only the mean of many is a prediction. A state's shares are as our DFT code divides it among the atoms, and another division would give other shares.", "caution": "Some of these results are doubtful; see the notes after them.", "zero_of_the_shifts": "The blank only adds HfO₂ to HfO₂, which should shift nothing, yet its vacuum step lies 0.26 ± 0.05 V from that of the stack with no layer, for an unknown cause. So the zero of these shifts is unsure by about that much, and those from the blank were mostly more negative than the measured ones.", "threshold_shift_of_all_cells_V": {"mean": -1.155, "standard_error": 0.095, "cells": 125, "mean_from_the_stack_with_no_layer": -0.887}, "r2SCAN": {"vacuum_step_hafnia_less_silica_eV": -0.092, "slab_gap_eV": 4.234, "highest_filled_state_shares": {"O": 0.95, "Si": 0.01, "Hf": 0.03, "Tb": 0.01, "Rb": 0.0}, "lowest_empty_state_shares": {"O": 0.68, "Si": 0.26, "Hf": 0.01, "Tb": 0.0, "Rb": 0.04}, "threshold_shift_V": -0.824, "largest_force_left_eV_per_angstrom": 0.094, "dopants": {"Rb": {"effective_coordination_number": 5.69, "oxygen_bond_angstrom": 2.894, "share_of_its_oxygens_on_Si": 0.91, "share_of_its_oxygens_on_Hf": 0.14}, "Tb": {"effective_coordination_number": 5.62, "oxygen_bond_angstrom": 2.277, "share_of_its_oxygens_on_Si": 0.35, "share_of_its_oxygens_on_Hf": 0.65}}, "Si_O_Si_bridges": 42, "oxygens_on_one_Si": 12, "O_O_bonds": 0}, "structure_from_the_learned_potentials": {"cell_angstrom": [10.5, 10.5, 30.0], "elements": "O O O O O O O O O O Si O O Si O Si O Si Si Si O O Si O Si Si O O O O O O O O O Si Si Si Si O O O O Si Si Si Si O O O O O O Si O Si Si Si O Si Si O O O Si O O O O O O O O O Hf O O Hf O O O O Hf Hf O Hf Hf O O O O O O O Hf Hf Hf O O O Hf O O O O Hf O O O O O Hf Hf O O O O Hf O O O Hf Hf O O Hf Hf O O O Hf O Hf O O Hf Hf O Hf O Hf O O O Tb Rb Tb O O Rb Tb O Rb O O O O Rb O Tb", "tags": "1111110101100110011011001100011111101000000011001010110101000101010000002122121222221111211211111221122111122212122222112121221122222111112122111111111111111111", "positions_angstrom": [[0.9, 6.955, 15.359], [4.876, 7.094, 14.147], [8.692, 9.689, 10.657], [0.485, 0.76, 10.85], [9.766, 5.591, 11.579], [4.454, 2.528, 18.808], [4.453, 9.65, 7.114], [9.157, 6.366, 14.066], [8.537, 1.467, 6.665], [7.938, 7.282, 11.906], [4.155, 7.576, 12.756], [7.376, 3.233, 5.352], [0.946, 4.693, 7.354], [2.156, 3.027, 13.558], [5.594, 0.396, 10.99], [6.876, 3.673, 9.276], [5.668, 2.308, 6.877], [5.544, 10.273, 12.46], [0.708, 2.432, 10.65], [7.638, 4.477, 6.393], [7.588, 4.638, 10.356], [6.992, 2.112, 9.719], [7.037, 1.801, 6.137], [3.736, 7.984, 9.173], [9.881, 6.554, 15.544], [10.042, 10.216, 9.943], [4.227, 7.091, 6.766], [0.634, 2.072, 6.946], [2.06, 8.692, 7.247], [5.35, 0.884, 13.589], [2.629, 7.254, 12.973], [4.696, 6.792, 11.346], [2.857, 1.568, 13.916], [9.842, 3.334, 10.388], [10.41, 8.095, 12.307], [10.15, 5.696, 7.378], [7.571, 8.74, 11.354], [1.544, 3.213, 7.683], [5.978, 0.838, 9.524], [6.539, 0.26, 5.76], [0.088, 8.867, 9.08], [5.784, 6.479, 8.743], [7.687, 3.846, 7.891], [4.573, 2.698, 8.003], [8.286, 8.805, 17.253], [5.157, 7.43, 9.923], [0.469, 8.68, 7.498], [9.09, 5.178, 6.252], [6.352, 8.467, 10.282], [5.279, 3.87, 8.918], [4.384, 9.16, 12.452], [10.352, 9.984, 6.722], [1.438, 2.852, 12.031], [4.136, 0.946, 14.768], [9.738, 0.863, 8.852], [9.428, 6.917, 12.543], [5.798, 6.813, 7.135], [9.228, 4.841, 10.271], [4.536, 1.378, 8.959], [9.944, 0.983, 7.252], [3.575, 8.362, 7.584], [7.006, 9.577, 12.642], [6.461, 5.6, 6.306], [9.646, 2.534, 16.975], [6.073, 9.755, 6.977], [3.148, 4.283, 13.529], [9.519, 5.755, 8.871], [6.605, 8.215, 6.825], [3.15, 3.108, 7.342], [6.627, 10.364, 8.393], [1.504, 2.949, 9.271], [10.481, 7.232, 6.98], [4.602, 1.358, 22.83], [9.384, 9.998, 17.401], [1.1, 8.079, 24.22], [1.097, 9.333, 22.637], [6.883, 3.984, 15.675], [6.348, 5.494, 23.12], [6.18, 2.542, 20.748], [1.102, 6.607, 22.832], [6.348, 4.12, 24.59], [8.096, 9.335, 22.637], [9.849, 5.496, 23.12], [4.601, 2.827, 24.222], [2.538, 8.043, 19.977], [1.039, 4.176, 20.436], [1.094, 3.746, 16.708], [10.147, 2.784, 19.79], [8.099, 6.61, 22.83], [6.285, 10.142, 20.858], [2.646, 2.755, 20.561], [1.103, 4.082, 22.64], [4.666, 5.107, 18.835], [6.29, 5.248, 20.89], [4.552, 3.915, 20.5], [0.968, 9.19, 20.553], [10.025, 1.174, 18.45], [2.851, 1.68, 24.647], [2.849, 4.121, 24.598], [6.124, 6.435, 17.076], [8.232, 4.011, 17.02], [9.845, 1.681, 24.647], [2.851, 6.931, 24.648], [8.141, 0.678, 19.325], [8.059, 5.105, 18.707], [3.068, 6.424, 18.805], [2.827, 0.0, 21.0], [6.349, 9.371, 24.595], [8.1, 1.363, 22.821], [4.6, 6.61, 22.828], [2.923, 4.442, 16.419], [9.847, 0.245, 23.121], [8.324, 9.455, 20.482], [6.348, 6.929, 24.647], [9.849, 6.931, 24.646], [4.606, 9.334, 22.635], [4.597, 4.082, 22.639], [2.849, 0.245, 23.12], [2.916, 5.299, 20.927], [9.908, 5.146, 21.058], [1.098, 1.358, 22.837], [2.806, 1.299, 19.222], [4.601, 8.079, 24.22], [7.717, 8.268, 18.776], [2.85, 9.372, 24.589], [8.099, 2.829, 24.216], [6.169, 1.297, 19.238], [1.131, 0.004, 19.017], [8.1, 4.087, 22.634], [6.354, 1.678, 24.644], [8.099, 8.079, 24.221], [9.848, 4.123, 24.591], [6.352, 0.242, 23.119], [6.995, 2.707, 18.055], [9.891, 5.083, 16.316], [4.402, 9.198, 20.505], [6.528, 6.435, 18.933], [6.954, 9.327, 16.513], [1.099, 2.831, 24.224], [1.577, 2.151, 17.833], [2.85, 5.493, 23.124], [9.844, 9.372, 24.592], [9.846, 8.149, 20.369], [4.979, 7.59, 19.57], [5.102, 8.242, 16.119], [1.278, 9.568, 14.046], [4.999, 3.744, 16.901], [4.686, 1.92, 15.894], [1.471, 5.076, 18.643], [6.275, 4.764, 13.101], [8.167, 3.786, 20.47], [1.051, 3.254, 14.754], [1.655, 6.644, 10.604], [9.903, 0.101, 21.053], [4.477, 0.004, 18.962], [8.983, 7.563, 16.448], [3.358, 7.173, 17.02], [7.708, 1.084, 15.154], [3.911, 9.946, 15.294], [2.775, 6.065, 14.863]]}, "structure_after_r2SCAN": {"cell_angstrom": [10.5, 10.5, 30.0], "elements": "O O O O O O O O O O Si O O Si O Si O Si Si Si O O Si O Si Si O O O O O O O O O Si Si Si Si O O O O Si Si Si Si O O O O O O Si O Si Si Si O Si Si O O O Si O O O O O O O O O Hf O O Hf O O O O Hf Hf O Hf Hf O O O O O O O Hf Hf Hf O O O Hf O O O O Hf O O O O O Hf Hf O O O O Hf O O O Hf Hf O O Hf Hf O O O Hf O Hf O O Hf Hf O Hf O Hf O O O Tb Rb Tb O O Rb Tb O Rb O O O O Rb O Tb", "tags": "1111110101100110011011001100011111101000000011001010110101000101010000002122121222221111211211111221122111122212122222112121221122222111112122111111111111111111", "positions_angstrom": [[0.777, 6.847, 15.173], [4.772, 7.057, 14.041], [8.628, 9.718, 10.602], [0.459, 0.74, 10.849], [9.834, 5.57, 11.515], [4.337, 2.367, 18.543], [4.453, 9.65, 7.114], [9.035, 6.316, 13.888], [8.537, 1.467, 6.665], [7.938, 7.222, 11.694], [4.065, 7.531, 12.657], [7.376, 3.233, 5.352], [0.946, 4.693, 7.354], [2.181, 2.968, 13.45], [5.626, 0.411, 10.995], [6.876, 3.673, 9.276], [5.668, 2.308, 6.877], [5.498, 10.177, 12.407], [0.691, 2.402, 10.615], [7.638, 4.477, 6.393], [7.596, 4.633, 10.347], [6.995, 2.113, 9.703], [7.037, 1.801, 6.137], [3.736, 7.984, 9.173], [9.77, 6.418, 15.362], [10.022, 10.202, 9.945], [4.227, 7.091, 6.766], [0.634, 2.072, 6.946], [2.06, 8.692, 7.247], [5.281, 0.747, 13.562], [2.54, 7.188, 12.817], [4.684, 6.724, 11.294], [2.785, 1.472, 13.812], [9.819, 3.297, 10.356], [10.336, 8.13, 12.205], [10.15, 5.696, 7.378], [7.543, 8.711, 11.269], [1.544, 3.213, 7.683], [5.978, 0.838, 9.524], [6.539, 0.26, 5.76], [0.088, 8.867, 9.08], [5.784, 6.479, 8.743], [7.687, 3.846, 7.891], [4.573, 2.698, 8.003], [8.154, 8.664, 16.987], [5.138, 7.419, 9.908], [0.469, 8.68, 7.498], [9.09, 5.178, 6.252], [6.299, 8.494, 10.222], [5.279, 3.87, 8.918], [4.32, 9.096, 12.286], [10.352, 9.984, 6.722], [1.469, 2.844, 11.938], [4.019, 0.785, 14.675], [9.738, 0.863, 8.852], [9.4, 6.905, 12.411], [5.798, 6.813, 7.135], [9.232, 4.812, 10.248], [4.536, 1.378, 8.959], [9.944, 0.983, 7.252], [3.575, 8.362, 7.584], [6.956, 9.461, 12.598], [6.461, 5.6, 6.306], [9.524, 2.354, 16.685], [6.073, 9.755, 6.977], [3.25, 4.159, 13.432], [9.519, 5.755, 8.871], [6.605, 8.215, 6.825], [3.15, 3.108, 7.342], [6.627, 10.364, 8.393], [1.504, 2.949, 9.271], [10.481, 7.232, 6.98], [4.455, 1.181, 22.496], [9.278, 9.833, 17.106], [0.953, 7.902, 23.886], [0.95, 9.156, 22.303], [6.808, 3.727, 15.382], [6.201, 5.318, 22.785], [6.027, 2.351, 20.48], [0.955, 6.431, 22.498], [6.201, 3.943, 24.256], [7.949, 9.158, 22.303], [9.702, 5.319, 22.786], [4.454, 2.65, 23.887], [2.413, 7.865, 19.712], [0.885, 3.998, 20.144], [0.99, 3.645, 16.532], [10.022, 2.612, 19.475], [7.952, 6.434, 22.496], [6.135, 9.985, 20.529], [2.502, 2.58, 20.242], [0.956, 3.905, 22.306], [4.539, 4.941, 18.56], [6.156, 5.09, 20.558], [4.41, 3.721, 20.2], [0.826, 9.019, 20.223], [9.919, 0.997, 18.158], [2.704, 1.503, 24.313], [2.702, 3.944, 24.264], [5.971, 6.195, 16.769], [8.128, 3.831, 16.744], [9.698, 1.504, 24.313], [2.704, 6.754, 24.314], [8.0, 0.519, 18.998], [7.959, 4.99, 18.394], [2.934, 6.239, 18.559], [2.694, -0.162, 20.659], [6.202, 9.194, 24.261], [7.953, 1.186, 22.487], [4.452, 6.433, 22.494], [2.823, 4.308, 16.259], [9.7, 0.068, 22.786], [8.182, 9.303, 20.162], [6.201, 6.752, 24.312], [9.702, 6.754, 24.312], [4.458, 9.157, 22.301], [4.45, 3.906, 22.305], [2.702, 0.068, 22.786], [2.768, 5.13, 20.6], [9.761, 4.973, 20.729], [0.951, 1.181, 22.503], [2.685, 1.128, 18.9], [4.454, 7.902, 23.885], [7.533, 8.132, 18.475], [2.703, 9.195, 24.254], [7.952, 2.652, 23.882], [6.027, 1.132, 18.952], [1.022, -0.177, 18.684], [7.952, 3.91, 22.3], [6.207, 1.501, 24.31], [7.952, 7.903, 23.887], [9.701, 3.946, 24.257], [6.205, 0.066, 22.785], [6.895, 2.627, 17.876], [9.771, 4.932, 16.072], [4.257, 9.029, 20.174], [6.391, 6.249, 18.629], [6.864, 9.207, 16.198], [0.952, 2.654, 23.89], [1.447, 1.972, 17.525], [2.703, 5.316, 22.79], [9.697, 9.195, 24.258], [9.7, 8.003, 20.002], [4.836, 7.457, 19.17], [4.954, 8.151, 16.022], [1.094, 9.5, 14.134], [4.915, 3.622, 16.644], [4.529, 1.68, 15.873], [1.299, 4.914, 18.35], [6.262, 4.822, 13.004], [8.011, 3.6, 20.125], [1.01, 3.28, 14.541], [1.659, 6.579, 10.462], [9.773, -0.057, 20.702], [4.343, -0.183, 18.616], [8.855, 7.389, 16.267], [3.182, 7.026, 16.787], [7.802, 0.892, 14.807], [3.72, 9.77, 15.097], [2.682, 5.962, 14.721]]}, "notes_on_the_results": {"known_limit": "Where our DFT code holds a lanthanide's 4f shell in the core, it uses pslibrary's PAW files with an added f projector. That projector was set by agreement with VASP, so a repeat in VASP isn't wholly independent. "}, "run_times": ["melt and quench of 2 cells with the learned potential PET-MAD, 64 runs (160 atoms): 2,003 to 4,885 s each on 4 vCPUs (AMD EPYC, Intel Xeon).", "r²SCAN relaxation in our DFT code, 125 runs (160 atoms): 117 to 984 s each on 16 vCPUs (AMD EPYC, Intel Xeon).", "HSE06 single point in our DFT code, 4 runs (160 atoms): 508 to 634 s each on 16 vCPUs (AMD EPYC)."]}